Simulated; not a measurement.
{"formula": "K2NbI2Br4", "space_group": "C2/m", "property": "orbital make-up of the electronic states", "method": {"name": "r²SCAN+rVV10, with Löwdin's projections of the states", "program": "our DFT code", "known_error": "In our tests on 61 crystals, our DFT code and VASP agreed within 0.05 eV on a centre and 1 point on a share nine times in ten, but another choice of orbitals often changes a share by 10 to 60% of itself, and typically moves a centre by 0.1 eV, or by 0.3 for an early metal's d and 0.7 for a metal's p."}, "notes": ["Our DFT code projects the states on free atoms' orbitals, made orthogonal by Löwdin's method, and our own script averages over energy, so counts and shares are approximate.", "A shell's centre is the mean energy of the middle 80% of its filled states, over all its element's atoms, and its marks are the means around their 10% and 90% points. Its count includes its share of the bonds, so a formally empty shell has one too.", "Energies are from the valence-band top, and states are counted down to −17 eV. A shell may have gaps between its marks, so its centre is a mean and needn't be a level. Weight in a distant band can pull a mark far out, and the centre too.", "The shares of the highest filled and the lowest empty state are means over any states that are degenerate with them. Those within 0.3 eV can differ, since a flatter band nearby can outweigh that state.", "The rest of the states lies in shells that aren't named, such as most elements' outer s, or in no orbital, as between the atoms. Most metals' empty p shells aren't projected on, so their neighbours' counts and shares take in part of that weight.", "These states are calculated without spin–orbit coupling, which would split Br 4p and I 5p.", "The remaining notes are on the crystal's structure and ground state.", "Without a U, the gap in r²SCAN+rVV10 of a compound with moments on an open d shell can be several times too narrow.", "r²SCAN+rVV10 can choose the wrong magnetic order, or give one to a crystal that really has none."], "values": {"filled_shells": {"K 3p": {"electrons_per_atom": 6.0, "centre_eV": -13.88, "lower_mark_eV": -13.9, "upper_mark_eV": -13.8}, "Nb 4d": {"electrons_per_atom": 3.7, "centre_eV": null, "lower_mark_eV": null, "upper_mark_eV": 0.0}, "I 5p": {"electrons_per_atom": 5.4, "centre_eV": -2.27, "lower_mark_eV": -3.9, "upper_mark_eV": -1.3}, "Br 4p": {"electrons_per_atom": 5.4, "centre_eV": -3.08, "lower_mark_eV": -4.4, "upper_mark_eV": -1.7}}, "shares_within_0.3_eV_of_the_valence_band_top_percent": {"Nb 4d": 66, "Br 4p": 16, "I 5p": 14, "the rest": 4}, "shares_within_0.3_eV_of_the_conduction_band_bottom_percent": {"Nb 4d": 73, "Br 4p": 17, "I 5p": 6, "the rest": 4}, "shares_of_the_highest_filled_state_percent": {"Nb 4d": 65, "Br 4p": 16, "I 5p": 15, "the rest": 4}, "shares_of_the_lowest_empty_state_percent": {"Nb 4d": 76, "Br 4p": 18, "the rest": 5}}, "structure": {"cell": {"a": 9.954, "b": 11.053, "c": 7.465, "beta": 131.95}, "sites": [["K", "4g", 0, 0.2261, 0], ["Nb", "2c", 0, 0, 0.5], ["I", "4i", 0.297, 0, 0.9998], ["Br", "4h", 0, 0.2356, 0.5], ["Br", "4i", 0.213, 0, 0.4227]], "relaxed_in": "r²SCAN+rVV10", "starting_structure": "a calculated one, made by putting other elements into a structure from the Materials Project or the Crystallography Open Database and relaxing it with the learned potential PET-OMat"}, "ground_state": {"method": "r²SCAN+rVV10", "program": "our DFT code", "energy_above_hull_meV_per_atom": 12, "magnetic_order": "antiferromagnetic"}, "notes_on_the_results": {"notes": ["Part of Nb 4d lies far down, among the s bands, which pull its lower mark down to −8.3 eV, and can pull its centre too, which comes out at −3.34 eV, so neither is given as a value.", "The highest energy at which K 3p holds most of the states is −13.82 eV, and the next band begins 1.20 eV above that."]}, "run_times": {"this_property": ["Our DFT code, r²SCAN+rVV10 single point with density of states (18 atoms, 48 k-points, 320-point k-mesh for the density of states, spin-polarised): 80 s on 16 vCPUs (Intel Xeon)."]}}